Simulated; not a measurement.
{"formula": "YZnPO", "space_group": "R-3m", "property": "point defect", "of": {"defect": "P vacancy"}, "method": {"name": "HSE06 supercell at one k-point, with the atoms held where r²SCAN left them after a search in PBEsol, and corrected for its size", "program": "VASP 6.6.1, with our DFT code for the band gap and the permittivities, and pydefect 0.10.1 for the correction", "known_error": "Seven anion vacancies' levels were 0.5 eV from measured ones on average."}, "notes": ["Charges from +3 to −3 were calculated, in a supercell of 56 atoms whose images lie 10.3 Å apart. There, at one mean-value k-point, away from Γ, VASP relaxed 23 defect structures with PBEsol, and then, with r²SCAN, the best at each charge that the defect held. A relaxation stops, often at its first step in the second functional, once it is predicted to gain under 4 meV more in the first or 8 meV in the second, and that gain is counted. One that runs out of steps may have up to 50 meV left. The size correction (after Kumagai and Oba) uses a static permittivity of 16 to 21 by axis.", "The remaining notes are on the crystal's structure and ground state.", "The gap in r²SCAN is typically 20 to 30% too narrow, by our tests."], "caution": "Some of these results are doubtful; see the notes after them.", "values": {"host_band_gap_eV": 2.04, "stable_charges": null, "transition_levels": [{"charges": "+1/-1", "above_valence_band_eV": null, "below_conduction_band_eV": null}, {"charges": "-1/-2", "above_valence_band_eV": null, "below_conduction_band_eV": null}, {"charges": "-2/-3", "above_valence_band_eV": 1.48, "below_conduction_band_eV": 0.57}]}, "structure": {"cell": {"a": 3.875, "c": 30.299}, "sites": [["Y", "6c", 0, 0, 0.1203], ["Zn", "6c", 0, 0, 0.3037], ["P", "6c", 0, 0, 0.3877], ["O", "6c", 0, 0, 0.1945]], "relaxed_in": "r²SCAN", "starting_structure": "a calculated one from the Materials Project"}, "ground_state": {"method": "r²SCAN", "program": "our DFT code", "energy_above_hull_meV_per_atom": 0, "magnetic_order": "none"}, "notes_on_the_results": {"notes": ["VASP then ran HSE06 on five of the defect's structures and on the perfect cell, with the atoms held. Those are the states that were stable in r²SCAN or might become so, and the hybrid hasn't tested any other charge. The valence-band top is the perfect cell's highest level, moved by r²SCAN's step from its k-point to the true top, and the gap of 2.0 eV is HSE06's by our DFT code.", "The study in r²SCAN has these doubts. The closed shell at a charge of −1 came out unstable beside a stable open one, from whose structure it wasn't started. So a lower form or spin of it may have been missed, and its energy and levels aren't settled. That charge may be the lowest in mid-gap, so the energy there isn't settled. The hybrid ran only on its structures, so a level beside a charge of −1 isn't settled here either.", "As the Fermi level rises through the gap, the defect's charge seems to go from +1 to −1, then −2, then −3. (+1/−1) isn't settled, and came out 1.38 eV above the valence-band top and 0.67 eV below the conduction-band bottom. It takes more than one electron at once, but there the charge 0 lies 0.01 eV higher, so near that a negative U isn't shown. (−1/−2) isn't settled, and came out 1.42 eV above the valence-band top and 0.63 eV below the conduction-band bottom. (−2/−3) lies 1.48 eV above the valence-band top and 0.57 eV below the conduction-band bottom.", "Counting from the valence-band top, the study from r²SCAN's energies, in the same gap, has (+1/−2) at 1.29 eV; (−2/−3) at 1.41 eV. Not all of that study's levels are settled.", "At a charge of +1, its 4 nearest Zn (at first 2.36 to 2.54 Å away) move about 0.15 Å inwards. At a charge of −1, one Zn atom nearby moves 1.0 Å towards the site, and then has 3 P at 2.63 to 3.21 Å, 3 Zn at 2.76 to 2.98 Å, 2 Y at 2.96 to 3.01 Å and 1 O at 2.96 Å, while one other Zn atom moves 0.5 Å towards the site. At a charge of −2, with one unpaired electron and 47% of the atoms' spin on three Zn, one Zn atom nearby moves 2.0 Å, into the empty site, and then has 3 Zn at 2.44 to 2.48 Å and 3 Y at 2.90 to 3.24 Å. At a charge of −3, one Zn atom nearby moves 2.1 Å, into the empty site, and then has 3 Zn at 2.35 to 2.47 Å and 3 Y at 2.88 to 3.10 Å.", "At a charge of −2 and −3 it has in effect become Zn on P's site beside a vacancy of Zn. No barrier to that change was calculated, so a plain vacancy may persist, with other levels. Only the nearest neighbours are listed, so longer bonds may be left out.", "The remaining notes are on the crystal's structure and ground state.", "Learned potentials relaxed some other structures of this formula and put them higher, and DFT didn't calculate them, so one may still be lower."]}, "run_times": {"this_property": ["Our DFT code, r²SCAN single point (8 atoms, 100 k-points): 6 s on 4 vCPUs (AMD EPYC).", "Our DFT code, HSE06 single point with band energies (8 atoms, 100 k-points, bands at 2 k-points): 32 s on 16 vCPUs (AMD EPYC).", "Our DFT code, r²SCAN single point with band energies (8 atoms, 169 k-points, bands at 4 k-points): 7 s on 4 vCPUs (AMD EPYC).", "Our DFT code, r²SCAN DFPT Γ-point phonons, permittivity and Born charges with their ground state (8 atoms, 121 k-points, further k-points of its own for the field's response): 25 s on 16 vCPUs (AMD EPYC).", "pydefect, finite-size charge corrections, 29 runs: 2 to 3 s each on 4 vCPUs, summing to 64 s.", "Its runs, timed or not, include those on the perfect crystal, and the semilocal search for the defect's structures."]}}